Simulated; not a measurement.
{"formula": "RbVO2(SeO4)·3H2O", "space_group": "P2_1", "property": "Seebeck coefficient against doping and temperature", "of": {"carriers": "electrons"}, "method": {"name": "Boltzmann equation at a constant relaxation time, on HSE06's bands with spin–orbit coupling, as our own script fitted them to its levels and r²SCAN's", "program": "The DFT code and BoltzTraP2 26.3.1", "known_error": "In our only tests with gaps over 1 eV in r²SCAN, on three oxides and TiCoSb, whose gaps reach 2.2 eV, it fell short of all 14 measured coefficients, typically by a third. Our checks add no k-points between the lines that a note describes, so a value can occasionally be off by several times what they show, above all where many bands cross near an edge, as in a supercell."}, "notes": ["Each mass is that of one parabolic band with as many electrons and the same conductivity or Seebeck coefficient.", "While one sign of carrier conducts, the coefficient depends on how the relaxation time changes with energy, and not on its length. The second set of values has scattering in proportion to the density of states, which in doped crystals missed measurements by more, nearly always falling short, and sometimes had the wrong sign.", "Doping only moves the Fermi level in the static crystal's bands, which is crude at 10²¹ per cm³. Phonon drag and polarons are left out, and whether the crystal can be so doped or so heated isn't calculated.", "The remaining notes are on the crystal's structure and ground state.", "In a chromate or an alkali metal's vanadate, the gap in r²SCAN can be too wide, as four were by 15 to 23% in our tests."], "caution": "Some of these results are doubtful; see the notes after them.", "values": {"net_doping_per_cm3": [1e+18, 1e+19, 1e+20, 1e+21], "seebeck_coefficient_microvolt_per_K": {"300 K": [-734, -535, -338, -145], "600 K": [-781, -582, -384, -181], "900 K": [-797, -598, -399, -196]}, "seebeck_coefficient_with_scattering_by_density_of_states_microvolt_per_K": {"300 K": [-719, -521, -328, -164], "600 K": [-803, -605, -407, -209], "900 K": [-820, -621, -422, -218]}, "seebeck_coefficient_by_axis_microvolt_per_K": {"best conducting": {"300 K": [-740, -541, -344, -149], "600 K": [-784, -586, -387, -184], "900 K": [-799, -600, -401, -197]}, "second": {"300 K": [-670, -471, -273, null], "600 K": [-714, -515, null, null], "900 K": [null, null, null, null]}, "third": {"300 K": [-652, -454, -255, null], "600 K": [null, null, null, null], "900 K": [null, null, null, null]}}, "conductivity_over_relaxation_time_1e18_per_ohm_m_s": {"300 K": [0.0081, 0.081, 0.8, 7.8], "600 K": [0.0076, 0.076, 0.76, 7.5], "900 K": [0.0072, 0.072, 0.72, 7.0]}, "conductivity_over_relaxation_time_by_axis_1e18_per_ohm_m_s": {"best conducting": {"300 K": [0.022, 0.22, 2.2, 22], "600 K": [0.022, 0.22, 2.2, 22], "900 K": [0.021, 0.21, 2.1, 20]}, "second": {"300 K": [0.0012, 0.012, 0.11, null], "600 K": [0.00064, 0.0064, null, null], "900 K": [null, null, null, null]}, "third": {"300 K": [0.00078, 0.0078, 0.074, null], "600 K": [null, null, null, null], "900 K": [null, null, null, null]}}, "fermi_level_above_the_conduction_band_bottom_eV": {"300 K": [-0.16, -0.1, -0.04, 0.04], "600 K": [-0.36, -0.24, -0.12, 0.02], "900 K": [-0.58, -0.4, -0.22, -0.02]}, "conductivity_mass_in_electron_masses": {"300 K": [3.5, 3.5, 3.5, 3.6], "600 K": [3.7, 3.7, 3.7, 3.8], "900 K": [3.9, 3.9, 3.9, 4.0]}, "seebeck_mass_in_electron_masses": {"300 K": [6.4, 6.4, 6.4, 5.8], "600 K": [4.6, 4.6, 4.6, 4.1], "900 K": [3.5, 3.5, 3.5, 3.1]}, "highest_power_factor_over_relaxation_time_1e10_W_per_m_K2_s": {"300 K": 17, "600 K": 25, "900 K": 27}, "doping_at_that_power_factor_per_cm3": {"300 K": 7e+20, "600 K": 1e+21, "900 K": 1e+21}, "seebeck_coefficient_at_that_power_factor_microvolt_per_K": {"300 K": -170, "600 K": -185, "900 K": -196}, "gap_of_these_bands_eV": 4.6}, "structure": {"cell": {"a": 6.376, "b": 9.924, "c": 6.855, "beta": 108.15}, "sites": [["Rb", "2a", 0.1795, 0.0012, 0.1766], ["V", "2a", 0.1239, 0.3469, 0.3886], ["H", "2a", 0.0258, 0.114, 0.6453], ["H", "2a", 0.1872, 0.6162, 0.2774], ["H", "2a", 0.2771, 0.5522, 0.6913], ["H", "2a", 0.3201, 0.4205, 0.8134], ["H", "2a", 0.3925, 0.6782, 0.0878], ["H", "2a", 0.4739, 0.203, 0.6876], ["Se", "2a", 0.4188, 0.8511, 0.7336], ["O", "2a", 0.047, 0.297, 0.1531], ["O", "2a", 0.066, 0.5594, 0.294], ["O", "2a", 0.1655, 0.8778, 0.5705], ["O", "2a", 0.1863, 0.2073, 0.5236], ["O", "2a", 0.2191, 0.4607, 0.6898], ["O", "2a", 0.3773, 0.7112, 0.2157], ["O", "2a", 0.4313, 0.401, 0.415], ["O", "2a", 0.4525, 0.6916, 0.7909], ["O", "2a", 0.4686, 0.9469, 0.9338]], "relaxed_in": "r²SCAN", "starting_structure": "a calculated one from the Materials Project"}, "ground_state": {"method": "r²SCAN", "program": "dft", "energy_above_hull_meV_per_atom": 1, "magnetic_order": "none"}, "notes_on_the_results": {"notes": ["The bands are r²SCAN's, corrected by a fit to HSE06's own levels at 37 k-points. Near the edges the fit misses a point that is left out of it by about 2 meV, on average.", "The bands have a gap of 4.60 eV, against a gap of 3.25 eV in r²SCAN with spin–orbit coupling.", "Within 0.3 eV of their bottom, the conduction bands have minima at the zone-boundary point k = (0.5, 0, 0) (one valley) and at the zone-boundary point k = (0.5, 0.5, 0) (one valley, 0.03 eV higher). Here k is in the reciprocal axes of the conventional cell. Valleys with a barrier of under 15 meV between them count as one. Where two bands cross, the interpolation can make the crossing look like a valley.", "The sums count the calculated bands' states within 1.2 eV of the band edges, with BoltzTraP2's limit on the Fermi function's argument (fd._FD_XMAX) set to 60. For the second set, our script finds the mean squared velocity at each energy in bins of 0.005 meV, on up to eight randomly shifted k-meshes.", "BoltzTraP2 interpolated the bands from 294 k-points that symmetry leaves distinct, and misses further points near the edges by about 1 meV. The crystal's lattice planes lie up to 9.9 Å apart, so each k-point near a band edge was put on a line of 12 across the zone, at right angles to those planes. As a check, the sums were repeated with lines of half as many, and with a Fourier series that is smoother from one line to the next, each time with other random shifts. That changes the given tables of Seebeck coefficients and conductivities by 5% or less, with a coefficient's size taken as at least 86 μV/K and at most 500. Any that it changes by over 5%, or doesn't give, is null, as is an axis's coefficient wherever its conductivity is. So is any mass or power factor that rests on one, or itself changes by over 10%, or whose best doping isn't settled. The values along an axis are null wherever it conducts under 2% as well as the best, since the fit's errors of a few meV can exceed the bands' own dispersion along it.", "The values without an axis are for grains of all orientations side by side. In so low a symmetry the axes are the conductivity's principal ones, which are found anew at each doping and temperature. It can conduct under 5% as well along the second and along the third as it does at best, so the coefficient there is of little use.", "The highest power factor is sought among the dopings of 10¹⁷ to 10²¹ per cm³ that give the coefficient the carriers' own sign, and leave the Fermi level within 0.5 eV of the gap. At 900 K it is still rising at one of those limits."]}, "run_times": {"this_property": ["r²SCAN+SOC single point with band energies, 5 runs (36 atoms, 24 k-points): from 16 s (bands at 4 k-points) to 3.0 min (bands at 66 k-points) on 16 vCPUs, summing to 4.9 min.", "Gaussian-process model of a hybrid's correction to the bands, 3 runs: 2 to 3 s each on 4 vCPUs (AMD EPYC), summing to 8 s.", "HSE06+SOC single point with band energies, 4 runs (36 atoms, 12 k-points, light settings): from 2.5 min (bands at 6 k-points) to 5.8 min (bands at 9 k-points) on 32 vCPUs (Intel Xeon), summing to 18 min.", "r²SCAN+SOC single point with band energies, 3 runs (36 atoms, 24 k-points): from 87 s to 4.5 min (both of those: bands at 58 k-points) on 16 vCPUs (Intel Xeon), summing to 8.5 min.", "BoltzTraP2, band interpolation and Boltzmann transport, 3 runs (36 atoms, 44 bands): from 41 s (152 irreducible k-points) to 45 s (294 irreducible k-points) on 4 vCPUs (Intel Xeon), summing to 2.1 min.", "BoltzTraP2, band interpolation and search for valleys (36 atoms, 44 bands, 127 irreducible k-points): 3 s on 4 vCPUs (Intel Xeon).", "Together these used 13 vCPU-hours."]}}